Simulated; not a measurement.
{"formula": "TaVMo3", "space_group": "Cmcm", "property": "orbital make-up of the electronic states", "method": {"name": "r²SCAN, with Löwdin's projections of the states", "program": "our DFT code", "known_error": "In our tests on 61 crystals, our DFT code and VASP agreed within 0.05 eV on a centre and 1 point on a share nine times in ten, but another choice of orbitals often changes a share by 10 to 60% of itself, and typically moves a centre by 0.1 eV, or by 0.3 for an early metal's d and 0.7 for a metal's p."}, "notes": ["Our DFT code projects the states on free atoms' orbitals, made orthogonal by Löwdin's method, and our own script averages over energy, so counts and shares are approximate.", "A shell's centre is the mean energy of the middle 80% of its filled states, over all its element's atoms, and its marks are the means around their 10% and 90% points. Its count includes its share of the bonds, so a formally empty shell has one too.", "Energies are from the Fermi level, and states are counted down to −17 eV. A shell may have gaps between its marks, so its centre is a mean and needn't be a level. Weight in a distant band can pull a mark far out, and the centre too.", "Densities of states are of both spins, and are converged to about 5%, except beside narrow peaks and in dips. Those at the Fermi level are averaged over about 0.1 eV, so beside a steep edge they take in its tail.", "The rest of the states lies in shells that aren't named, such as most elements' outer s, or in no orbital, as between the atoms. Most metals' empty p shells aren't projected on, so their neighbours' counts and shares take in part of that weight.", "These states are calculated without spin–orbit coupling, which would split Ta 5d."], "values": {"filled_shells": {"Ta 5d": {"electrons_per_atom": 4.0, "centre_eV": -2.29, "lower_mark_eV": -4.2, "upper_mark_eV": -0.6}, "V 3d": {"electrons_per_atom": 3.8, "centre_eV": -1.65, "lower_mark_eV": -3.5, "upper_mark_eV": -0.5}, "Mo 4d": {"electrons_per_atom": 5.3, "centre_eV": -2.3, "lower_mark_eV": -4.1, "upper_mark_eV": -0.7}}, "states_at_the_fermi_level_per_eV_per_atom": 0.53, "mean_states_per_eV_per_atom_in_ranges_from_the_fermi_level": {"−1.5 to 0 eV": 1.2, "−0.3 to 0 eV": 0.6, "0 to 0.3 eV": 0.48, "0 to 1.5 eV": 0.62}, "shares_at_the_fermi_level_percent": {"Mo 4d": 47, "V 3d": 18, "Ta 5d": 16, "the rest": 19}, "states_at_the_fermi_level_per_eV_per_atom_of_its_element": {"Ta 5d": 0.42, "V 3d": 0.48, "Mo 4d": 0.42}}, "structure": {"cell": {"a": 4.431, "b": 15.701, "c": 4.466}, "sites": [["Ta", "4c", 0, 0.0532, 0.25], ["V", "4c", 0, 0.2487, 0.25], ["Mo", "4c", 0, 0.4466, 0.25], ["Mo", "4c", 0, 0.6542, 0.25], ["Mo", "4c", 0, 0.8474, 0.25]], "relaxed_in": "r²SCAN", "starting_structure": "a calculated one from the Alexandria database"}, "ground_state": {"method": "r²SCAN", "program": "our DFT code", "energy_above_hull_meV_per_atom": 50, "magnetic_order": "none"}, "notes_on_the_results": {"notes": ["Within 1.5 eV of the Fermi level the density of states, per eV and atom and averaged over about 0.1 eV, is highest (1.67) at −0.90 eV. It stays above half of that from −2.73 to −0.38 eV, which reaches beyond those 1.5 eV. Within 1.5 eV of the Fermi level it is lowest (0.39) at +0.40 eV."]}, "run_times": {"this_property": ["Our DFT code, r²SCAN single point with density of states (10 atoms, 8×8×8 k-mesh, 3,840-point k-mesh for the density of states): 45 s on 16 vCPUs (AMD EPYC)."]}}